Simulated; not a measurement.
{"formula": "VPd5", "space_group": "Cmmm", "property": "orbital make-up of the electronic states", "method": {"name": "r²SCAN, with Löwdin's projections of the states", "program": "our DFT code", "known_error": "In our tests on 61 crystals, our DFT code and VASP agreed within 0.05 eV on a centre and 1 point on a share nine times in ten, but another choice of orbitals often changes a share by 10 to 60% of itself, and typically moves a centre by 0.1 eV, or by 0.3 for an early metal's d and 0.7 for a metal's p."}, "notes": ["Our DFT code projects the states on free atoms' orbitals, made orthogonal by Löwdin's method, and our own script averages over energy, so counts and shares are approximate.", "A shell's centre is the mean energy of the middle 80% of its filled states, over all its element's atoms, and its marks are the means around their 10% and 90% points. Its count includes its share of the bonds, so a formally empty shell has one too.", "Energies are from the Fermi level, and states are counted down to −12 eV, or −17 for V 3d. A shell may have gaps between its marks, so its centre is a mean and needn't be a level. Weight in a distant band can pull a mark far out, and the centre too.", "Densities of states are of both spins, and are converged to about 5%, except beside narrow peaks and in dips. Those at the Fermi level are averaged over about 0.1 eV, so beside a steep edge they take in its tail.", "The rest of the states lies in shells that aren't named, such as most elements' outer s, or in no orbital, as between the atoms. Most metals' empty p shells aren't projected on, so their neighbours' counts and shares take in part of that weight.", "The remaining notes are on the crystal's structure and ground state.", "r²SCAN can give a metal moments that are too large, or that the real one lacks, and can choose the wrong order."], "values": {"filled_shells": {"V 3d": {"electrons_per_atom": 3.6, "centre_eV": -2.02, "lower_mark_eV": -4.7, "upper_mark_eV": -0.2}, "Pd 4d": {"electrons_per_atom": 9.3, "centre_eV": -2.9, "lower_mark_eV": -4.9, "upper_mark_eV": -0.8}}, "states_at_the_fermi_level_per_eV_per_atom": 1.03, "mean_states_per_eV_per_atom_in_ranges_from_the_fermi_level": {"−1.5 to 0 eV": 1.33, "−0.3 to 0 eV": 1.26, "0 to 0.3 eV": 0.86, "0 to 1.5 eV": 0.7}, "shares_at_the_fermi_level_percent": {"Pd 4d": 62, "V 3d": 29, "the rest": 8}, "states_at_the_fermi_level_per_eV_per_atom_of_its_element": {"V 3d": 1.82, "Pd 4d": 0.77}}, "structure": {"cell": {"a": 3.878, "b": 11.662, "c": 3.89}, "sites": [["V", "2a", 0, 0, 0], ["Pd", "2c", 0.5, 0, 0.5], ["Pd", "4i", 0, 0.3388, 0], ["Pd", "4j", 0, 0.1638, 0.5]], "relaxed_in": "r²SCAN", "starting_structure": "a calculated one, made by putting other elements into a structure from the Materials Project or the Crystallography Open Database and relaxing it with the learned potential PET-OMat"}, "ground_state": {"method": "r²SCAN", "program": "our DFT code", "energy_above_hull_meV_per_atom": 0, "magnetic_order": "antiferromagnetic"}, "notes_on_the_results": {"notes": ["Within 1.5 eV of the Fermi level the density of states, per eV and atom and averaged over about 0.1 eV, is highest (1.79) at the lower end of that range. Within 1.5 eV of the Fermi level it is lowest (0.49) at +0.90 eV."]}, "run_times": {"this_property": ["Our DFT code, r²SCAN single point with density of states (12 atoms, 294 k-points, 1,584-point k-mesh for the density of states, spin-polarised): 2.5 min on 16 vCPUs (AMD EPYC)."]}}